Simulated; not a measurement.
{"formula": "Sr12Ga6Sn", "space_group": "Im-3", "property": "Bader charges", "method": {"name": "r²SCAN, with Bader's analysis of the density", "program": "our DFT code", "known_error": "In our tests on over 100 crystals, our DFT code's and VASP's mean charges of an element differed by 0.01 e in the median, and by about 0.3 e at most, in perchlorates, where our DFT code's match a calculation with all the electrons."}, "notes": ["A Bader charge is not an oxidation state: in a salt it's usually smaller, and in an alloy it also counts how the atoms share the space.", "Our own script averages the atoms' charges, and gives any maximum of the density on a bond between two like atoms of a non-metal or metalloid to those atoms.", "Electrons between the atoms, as in an electride, count as an atom's unless the density has a maximum there.", "The values leave out spin–orbit coupling."], "caution": "The crystal's structure or ground state is in some doubt; see the notes after the results.", "values": {"mean_charges_e": {"Sr": 1.17, "Ga": -1.66, "Sn": -2.66}, "mean_basin_volumes_Å3": {"Sr": 26.4, "Ga": 44.6, "Sn": 77.5}, "electrons_outside_the_atoms_per_formula_unit": 1.47}, "structure": {"cell": {"a": 11.163}, "sites": [["Sr", "24g", 0, 0.1856, 0.2969], ["Ga", "12e", 0.1125, 0, 0.5], ["Sn", "2a", 0, 0, 0]], "relaxed_in": "r²SCAN", "starting_structure": "a calculated one from the Alexandria database"}, "ground_state": {"method": "r²SCAN", "program": "our DFT code", "energy_above_hull_meV_per_atom": 79, "magnetic_order": "ferromagnetic"}, "notes_on_the_results": {"notes": ["The density has maxima away from the nuclei, whose 1.47 electrons per formula unit belong to no atom.", "The basins leave out 5% of the cell, where the density is under 0.001 electrons per bohr³ or belongs to no atom.", "The remaining notes are on the crystal's structure and ground state.", "DFT often gives a metal weak moments that the real one lacks, so this one's may not be real."]}, "run_times": {"this_property": ["Our DFT code, r²SCAN single point with Bader charges (19 atoms, 5×5×5 k-mesh, spin-polarised): 41 s on 16 vCPUs (Intel Xeon)."]}}